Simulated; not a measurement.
{"formula": "MnAgAuZn", "space_group": "F-43m", "property": "Bader charges", "method": {"name": "r²SCAN, with Bader's analysis of the density", "program": "our DFT code", "known_error": "In our tests on over 100 crystals, our DFT code's and VASP's mean charges of an element differed by 0.01 e in the median, and by about 0.3 e at most, in perchlorates, where our DFT code's match a calculation with all the electrons."}, "notes": ["A Bader charge is not an oxidation state: in a salt it's usually smaller, and in an alloy it also counts how the atoms share the space.", "Our own script averages the atoms' charges, and gives any maximum of the density on a bond between two like atoms of a non-metal or metalloid to those atoms.", "Electrons between the atoms, as in an electride, count as an atom's unless the density has a maximum there.", "The values leave out spin–orbit coupling.", "The remaining notes are on the crystal's structure and ground state.", "r²SCAN can give a metal moments that are too large, or that the real one lacks, and can choose the wrong order."], "values": {"mean_charges_e": {"Mn": 0.91, "Ag": -0.3, "Au": -1.01, "Zn": 0.4}, "mean_basin_volumes_Å3": {"Mn": 11.6, "Ag": 17.7, "Au": 21.9, "Zn": 12.6}}, "structure": {"cell": {"a": 6.343}, "sites": [["Mn", "4a", 0, 0, 0], ["Ag", "4c", 0.25, 0.25, 0.25], ["Au", "4d", 0.75, 0.75, 0.75], ["Zn", "4b", 0.5, 0.5, 0.5]], "relaxed_in": "r²SCAN", "starting_structure": "a calculated one from the Alexandria database"}, "ground_state": {"method": "r²SCAN", "program": "our DFT code", "energy_above_hull_meV_per_atom": 45, "magnetic_order": "ferromagnetic"}, "run_times": {"this_property": ["Our DFT code, r²SCAN single point with Bader charges (4 atoms, 16×16×16 k-mesh, spin-polarised): 89 s on 4 vCPUs (Intel Xeon)."]}}